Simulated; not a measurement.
{"formula": "RbAgMn2Br6", "space_group": "C2/c", "property": "orbital make-up of the electronic states", "method": {"name": "r²SCAN+U+rVV10 (U = 1.7 eV on Mn), with Löwdin's projections of the states", "program": "our DFT code", "known_error": "In our tests on eleven compounds of Cr to Ni, VASP's U, which acts on other orbitals than our DFT code's, gave the d states 1 to 9 points more of the valence edge, in one made the lowest empty state another band's, and moved the d states' centre up by up to 0.4 eV and the anion's p down by up to 0.6 in the five where those were compared, while another choice of orbitals often changes a share by 10 to 60% of itself."}, "notes": ["Our DFT code projects the states on free atoms' orbitals, made orthogonal by Löwdin's method, and our own script averages over energy, so counts and shares are approximate.", "A shell's centre is the mean energy of the middle 80% of its filled states, over all its element's atoms, and its marks are the means around their 10% and 90% points. Its count includes its share of the bonds, so a formally empty shell has one too.", "Energies are from the valence-band top, and states are counted down to −12 eV, or −17 for Rb 4p and Br 4p. A shell may have gaps between its marks, so its centre is a mean and needn't be a level. Weight in a distant band can pull a mark far out, and the centre too.", "The U lowers the filled states of the shell that it acts on and raises the empty ones, so these figures depend on its size.", "The shares of the highest filled and the lowest empty state are means over any states that are degenerate with them. Those within 0.3 eV can differ, since a flatter band nearby can outweigh that state.", "These states are calculated without spin–orbit coupling, which would split Br 4p and Rb 4p.", "The remaining notes are on the crystal's structure and ground state.", "In our tests on five chlorides and bromides, the gap in r²SCAN with a U was up to 1.5 eV too narrow.", "r²SCAN+U+rVV10 can choose the wrong magnetic order, or give one to a crystal that really has none."], "caution": "Some of these results are doubtful; see the notes after them.", "values": {"filled_shells": {"Rb 4p": {"electrons_per_atom": 6.0, "centre_eV": -9.31, "lower_mark_eV": -9.4, "upper_mark_eV": -9.3}, "Ag 4d": {"electrons_per_atom": 9.9, "centre_eV": -1.81, "lower_mark_eV": -3.0, "upper_mark_eV": -0.3}, "Mn 3d": {"electrons_per_atom": 5.2, "centre_eV": -3.24, "lower_mark_eV": -4.1, "upper_mark_eV": -1.1}, "Br 4p": {"electrons_per_atom": 5.6, "centre_eV": -1.85, "lower_mark_eV": -3.7, "upper_mark_eV": -0.4}}, "shares_within_0.3_eV_of_the_valence_band_top_percent": {"Br 4p": 66, "Ag 4d": 26, "Mn 3d": 6, "the rest": 2}, "shares_within_0.3_eV_of_the_conduction_band_bottom_percent": {"Mn 3d": 10, "Br 4p": 7, "the rest": 83}, "shares_of_the_highest_filled_state_percent": {"Br 4p": 66, "Ag 4d": 24, "Mn 3d": 8, "the rest": 2}, "shares_of_the_lowest_empty_state_percent": {"Br 4p": 5, "Mn 3d": 3, "the rest": 91}}, "structure": {"cell": {"a": 14.478, "b": 12.43, "c": 7.885, "beta": 111.8}, "sites": [["Rb", "4e", 0, 0.1614, 0.25], ["Ag", "4e", 0, 0.8121, 0.25], ["Mn", "8f", 0.1871, 0.4387, 0.2142], ["Br", "8f", 0.1269, 0.0511, 0.6584], ["Br", "8f", 0.139, 0.2657, 0.0452], ["Br", "8f", 0.1235, 0.4113, 0.4771]], "relaxed_in": "r²SCAN+U+rVV10 (U = 1.7 eV on Mn)", "starting_structure": "a calculated one from the Alexandria database"}, "ground_state": {"method": "r²SCAN+U+rVV10", "program": "our DFT code", "energy_above_hull_meV_per_atom": 103, "magnetic_order": "antiferromagnetic"}, "notes_on_the_results": {"notes": ["The highest energy at which Rb 4p holds most of the states is −9.27 eV, and the next band begins 5.05 eV above that.", "The rest of the states lies in shells that aren't named, such as most elements' outer s, or in no orbital, as between the atoms. At the conduction-band bottom it is so large that the named shells are a poor description. Most metals' empty p shells aren't projected on, so their neighbours' counts and shares take in part of that weight.", "The remaining notes are on the crystal's structure and ground state.", "The crystal's relaxation moved far from the starting structure."]}, "run_times": {"this_property": ["Our DFT code, r²SCAN+U+rVV10 single point with density of states (20 atoms, 36 k-points, 288-point k-mesh for the density of states, spin-polarised): 8.0 min on 16 vCPUs (Intel Xeon)."]}}